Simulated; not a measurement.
{"formula": "YOF", "space_group": "P4/nmm", "property": "core-level shift in X-ray photoemission", "of": {"line": "Y 3d", "reference": "yttrium, in space group 194"}, "method": {"name": "r²SCAN without spin–orbit coupling, with a core electron taken out of one atom in a supercell of 48 atoms, and the valence electrons relaxed (ΔSCF). Our own script subtracts the reference crystal's result", "program": "VASP 6.6.1, with our DFT code and pydefect 0.10.1 for a charged supercell's images", "known_error": "In our tests on 16 lines of oxides with a gap, 11 shifts were 0.4 to 1.5 eV above the measured ones, by 1.1 on average, and the others, which were Ti's and those of the narrow-gap Bi₂O₂Se, were up to 0.8 below them."}, "notes": ["The hole leaves the supercell charged. The screening part includes a correction of +0.75 eV for its periodic images, with the electrons' permittivity of 2.9 to 3.4 that our DFT code gives in r²SCAN.", "Counted from the valence band's top, as the known error's measurements of such crystals are too, a shift tells as much of that top as of the atom's charge. Counted from the Fermi level, as most spectra are, the line would lie higher by up to that top's real distance from the conduction band. The top is r²SCAN's, whose error differs between kinds of state, so a small shift between two crystals with unlike tops may be the functional's.", "A positive shift is a higher binding energy than the reference's. The initial-state part is from the level's depth in the ground state, and the screening part is positive where the hole is screened less well than in the reference. Satellites, vibrations and surfaces are left out.", "The level's depth is from the crystal's own cell, and the screening part from two runs of the supercell with the same settings, with the hole and without. There the hole's atom is a species of its own, and the others may have softer PAW files.", "The reference was calculated at its measured structure.", "The remaining notes are on the crystal's structure and ground state.", "A real form can lie above another if it is made at high pressure or temperature. DFT can also misrank two forms, as r²SCAN puts rutile above anatase, and hcp Co above bcc.", "The gap in r²SCAN is typically 20 to 30% too narrow, by our tests."], "values": {"binding_energy_from_the_valence_band_top_eV": 155.38, "binding_energy_shift_eV": -0.42, "initial_state_part_eV": -3.08, "screening_part_eV": 2.66, "counted_from": "the valence band's top", "reference_counted_from": "the Fermi level"}, "structure": {"origin_choice": 2, "cell": {"a": 3.833, "c": 5.45}, "sites": [["Y", "2c", 0.25, 0.25, 0.2113], ["O", "2a", 0.75, 0.25, 0], ["F", "2b", 0.75, 0.25, 0.5]], "relaxed_in": "r²SCAN", "starting_structure": "a calculated one from the Materials Project"}, "ground_state": {"method": "r²SCAN", "program": "our DFT code", "energy_above_hull_meV_per_atom": 17, "magnetic_order": "none"}, "notes_on_the_results": {"notes": ["The remaining notes are on the crystal's structure and ground state.", "The crystal lies 17 meV per atom above another structure of this formula, a measured one (COD 2106385) in space group R-3m."]}, "run_times": {"this_property": ["Our DFT code, r²SCAN DFPT permittivity and Born charges with their ground state (6 atoms, 108 k-points, further k-points of its own for the field's response): 9 s on 4 vCPUs (AMD EPYC).", "pydefect, image-charge correction: 2 s on 4 vCPUs (AMD EPYC).", "Its runs, timed or not, include those on its reference."]}}